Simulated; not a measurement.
{"material": "Ir₂Si on GaAs(001)", "family": "metallic compounds on III–V and II–VI semiconductors", "design": {"semiconductor": "GaAs", "face": "(001)", "contact": "Ir2Si"}, "name": "Ir₂Si on GaAs(001)", "semiconductor": "GaAs", "semiconductor_face": "(001)", "contact": "Ir2Si", "contact_structure": "Co₂Si type", "contact_space_group": "Pnma", "spin": "none, so any magnetic order is left out", "terminating_element": null, "segregated_element": null, "method": "Periodic cells of alternating semiconductor and contact, each with two interfaces and its own orientation of the contact, which takes the strain. The learned potential PET-MAD chose each cell's endings and arrangement. Our DFT code then relaxed all but the semiconductor's middle in r²SCAN (PAW, 480 eV). A barrier joins r²SCAN's Fermi level to the bulk's HSE06 band edges through the electrostatic potential in that middle, with spin–orbit coupling in the valence edge. It and the interface energy are means of the cell's two interfaces. The interface energy is against the bulk semiconductor and the strained contact, whose strain energy is the learned potential's, at the chemical potentials given, which are in the middle of any range that is left free, and against the pure element for any added atoms. That with no reservoir has each cell at the potentials that favour it least, of those that the two crystals allow. A relaxation has settled once its forces are under 0.12 eV/Å and the next step promises under 0.03 eV, or once they are under 0.35 eV/Å and two steps have gained under 0.03 eV.", "check_against_measurements": {"summary": "This method failed its comparison with measurements on such contacts. Against 47 published barriers of cleanly laid contacts on III–V crystals, nearly all pure metals and two on an antimony-covered face, it was 0.30 eV off (root mean square), and 0.19 eV too low on average. The difference between two contacts on one crystal was 0.22 eV off, which is worse than the 0.17 eV of predicting none, though the difference between two semiconductors under one metal did beat that. These compounds, the ordered alloys and interface energies are unchecked. So these values are this method's, and aren't known to be a real contact's.", "properties": {}}, "notes": ["with one cell, the barrier is that of the arrangement found, and another search could give a different one", "arsenic's chemical potential is against its layers as r²SCAN relaxed them, which lie much further apart than in grey arsenic", "every interface is clean and at 0 K; the search lets the outer 3 to 4 Å of each crystal mix, which for a reactive metal can take up most or all of the contact, as that may be only 11 Å thick", "the search is short and can miss the lowest arrangement, and the barriers have no image lowering or band bending", "the k-mesh is shifted to leave out the zone's centre, so states at a band's very edge aren't sampled; a negative barrier means that the Fermi level lies in the band, and its size is rough", "VASP supplied the band edges' small steps from the k-mesh to the true extrema, and the spin–orbit shift"], "electron_barrier_eV": 0.74, "hole_barrier_eV": 0.48, "hse06_band_gap_eV": 1.23, "interface_energy_J_per_m2": 0.9, "interface_energy_with_no_reservoir_J_per_m2": 1.17, "values_are": "means over the cells", "cells_without_a_result": 0, "barrier_standard_error_eV": 0.14, "barrier_standard_error_is": "from the 0.14 eV by which such a contact's cells usually scatter", "chemical_potentials_against_the_elements_eV": {"Ga": -0.45, "As": -0.45, "Ir": -0.37, "Si": -0.74}, "cells": [{"contact_face": "(100)", "contact_strains_percent": [4.6, 0.7], "area_angstrom2": 64.3, "formula": "As33Ga33Ir44Si25", "electron_barrier_eV": 0.74, "hole_barrier_eV": 0.48, "interface_energy_J_per_m2": 0.9, "rough_electron_barriers_at_the_semiconductors_upper_and_lower_faces_from_the_field_in_its_middle_eV": [0.88, 0.61], "k_mesh": [4, 4, 1], "largest_force_eV_per_angstrom": 0.068, "relaxation_settled": true, "thickest_mixed_layer_angstrom": 0.0, "contact_atoms": 69, "contact_atoms_over_3.6_angstrom_from_the_semiconductors": 46, "structure_from_the_learned_potential": {"lattice_angstrom": [[8.019, 0.0, 0.0], [0.0, 8.019, 0.0], [2.793, 0.005, 38.536]], "species": ["Si", "Si", "Si", "Si", "Ir", "Ir", "Ir", "Ir", "Ir", "Ir", "Si", "Si", "Ir", "Ir", "Si", "Si", "Ir", "Ir", "As", "As", "As", "As", "As", "Ga", "Ga", "Ga", "Ga", "As", "As", "As", "As", "Ga", "Ga", "Ga", "Ga", "As", "As", "As", "As", "Ga", "Ga", "Ga", "Ga", "As", "As", "As", "As", "Ga", "Ga", "Ga", "Ga", "As", "As", "As", "As", "Ga", "Ga", "Ga", "Ga", "As", "As", "As", "As", "Ga", "Ga", "Ga", "Ga", "As", "As", "As", "As", "Ga", "Ga", "Ga", "Ga", "As", "As", "As", "As", "Ga", "Ga", "Ga", "Ga", "Ga", "Si", "Ir", "Ir", "Si", "Si", "Ir", "Ir", "Si", "Si", "Ir", "Ir", "Ir", "Ir", "Ir", "Ir", "Si", "Si", "Si", "Si", "Ir", "Ir", "Ir", "Ir", "Ir", "Ir", "Ir", "Ir", "Si", "Si", "Si", "Si", "Ir", "Ir", "Ir", "Ir", "Ir", "Ir", "Ir", "Ir", "Si", "Si", "Si", "Si", "Ir", "Ir", "Ir", "Ir", "Ir", "Ir", "Ir", "Ir"], "cartesian_positions_angstrom": [[3.673, 2.005, -16.191], [3.674, 6.005, -16.19], [7.805, 4.004, -15.671], [7.932, 8.014, -15.643], [5.042, 4.004, -15.663], [4.958, 8.014, -15.667], [2.228, 8.019, -14.688], [6.855, 6.023, -14.748], [6.854, 1.983, -14.747], [2.18, 4.007, -14.666], [1.096, 1.954, -13.874], [1.101, 6.062, -13.875], [4.212, 2.019, -13.69], [4.209, 5.988, -13.689], [5.558, 8.011, -13.368], [5.626, 4.004, -13.35], [7.859, 8.011, -13.001], [7.885, 4.0, -12.986], [3.181, 4.003, -12.465], [7.983, 1.979, -11.406], [7.987, 6.024, -11.406], [4.012, 1.261, -11.32], [4.014, 6.742, -11.317], [1.957, 1.926, -9.96], [1.959, 6.083, -9.959], [6.002, 1.907, -9.931], [6.006, 6.1, -9.929], [5.969, 4.003, -8.62], [2.042, 4.005, -8.608], [1.986, 8.014, -8.446], [6.068, 8.014, -8.417], [0.001, 4.008, -7.188], [4.007, 4.008, -7.123], [4.017, -0.002, -7.067], [0.025, -0.001, -7.0], [4.009, 6.001, -5.676], [4.009, 2.014, -5.677], [8.022, 5.974, -5.677], [8.022, 2.042, -5.677], [6.015, 2.005, -4.253], [6.015, 6.015, -4.253], [2.005, 2.005, -4.253], [2.005, 6.015, -4.253], [6.015, 4.01, -2.835], [6.015, 0.0, -2.835], [2.005, 4.01, -2.835], [2.005, 0.0, -2.835], [0.0, 0.0, -1.418], [0.0, 4.01, -1.418], [4.01, 0.0, -1.418], [4.01, 4.01, -1.418], [0.0, 2.005, 0.0], [0.0, 6.015, 0.0], [4.01, 2.005, 0.0], [4.01, 6.015, 0.0], [2.005, 6.015, 1.418], [2.005, 2.005, 1.418], [6.015, 6.015, 1.418], [6.015, 2.005, 1.418], [2.005, 0.0, 2.835], [2.005, 4.01, 2.835], [6.015, 0.0, 2.835], [6.015, 4.01, 2.835], [4.01, 4.01, 4.253], [4.01, 0.0, 4.253], [8.019, 4.01, 4.253], [8.019, 0.0, 4.253], [4.01, 6.014, 5.668], [4.015, 2.004, 5.676], [8.01, 6.014, 5.669], [8.014, 2.004, 5.674], [1.999, 6.018, 7.082], [2.002, 2.007, 7.093], [6.008, 6.017, 7.104], [6.017, 2.008, 7.118], [2.049, 4.018, 8.494], [2.047, 8.015, 8.496], [5.971, 4.02, 8.537], [5.969, 8.013, 8.536], [-0.005, 7.992, 9.845], [-0.001, 4.032, 9.845], [3.993, 8.014, 10.1], [3.993, 4.017, 10.1], [1.002, 2.004, 11.149], [0.748, 6.016, 11.34], [3.88, 2.005, 11.766], [3.866, 6.014, 11.784], [6.24, 2.01, 12.072], [6.183, 6.02, 12.089], [7.65, 7.99, 12.426], [7.65, 4.051, 12.427], [2.777, 4.004, 12.632], [2.776, 0.009, 12.629], [5.027, 0.019, 13.505], [5.027, 3.988, 13.507], [1.639, 6.017, 13.495], [1.655, 2.008, 13.526], [6.888, 2.007, 14.402], [6.823, 6.016, 14.422], [4.009, 2.004, 14.442], [4.079, 6.014, 14.454], [0.172, 8.015, 14.941], [0.172, 4.014, 14.941], [2.679, 4.03, 15.186], [2.681, 7.998, 15.185], [5.802, 3.999, 16.058], [5.802, 8.035, 16.055], [0.953, 6.014, 16.191], [0.98, 2.003, 16.199], [3.919, 6.015, 16.832], [3.896, 2.008, 16.823], [6.609, 6.016, 17.092], [6.638, 2.008, 17.093], [2.545, 4.011, 17.631], [2.549, 8.018, 17.625], [8.002, 4.012, 17.859], [8.0, 0.0, 17.854], [4.878, 4.006, 18.543], [4.88, 8.025, 18.533], [1.779, 6.019, 18.76], [1.777, 1.997, 18.767], [6.655, 6.013, 19.461], [6.657, 2.004, 19.465], [4.105, 6.014, 19.678], [4.102, 2.006, 19.682], [0.026, 4.009, 20.22], [-0.006, 8.018, 20.218], [2.748, 4.009, 20.476], [2.782, 8.017, 20.495], [5.673, 4.008, 21.132], [5.628, 8.017, 21.115], [0.849, 6.027, 21.238], [0.849, 1.99, 21.24], [3.966, 5.985, 22.135], [3.966, 2.036, 22.136]]}, "structure_relaxed_in_r2scan": {"lattice_angstrom": [[8.019, 0.0, 0.0], [0.0, 8.019, 0.0], [2.843, 0.008, 38.524]], "species": ["Si", "Si", "Si", "Si", "Ir", "Ir", "Ir", "Ir", "Ir", "Ir", "Si", "Si", "Ir", "Ir", "Si", "Si", "Ir", "Ir", "As", "As", "As", "As", "As", "Ga", "Ga", "Ga", "Ga", "As", "As", "As", "As", "Ga", "Ga", "Ga", "Ga", "As", "As", "As", "As", "Ga", "Ga", "Ga", "Ga", "As", "As", "As", "As", "Ga", "Ga", "Ga", "Ga", "As", "As", "As", "As", "Ga", "Ga", "Ga", "Ga", "As", "As", "As", "As", "Ga", "Ga", "Ga", "Ga", "As", "As", "As", "As", "Ga", "Ga", "Ga", "Ga", "As", "As", "As", "As", "Ga", "Ga", "Ga", "Ga", "Ga", "Si", "Ir", "Ir", "Si", "Si", "Ir", "Ir", "Si", "Si", "Ir", "Ir", "Ir", "Ir", "Ir", "Ir", "Si", "Si", "Si", "Si", "Ir", "Ir", "Ir", "Ir", "Ir", "Ir", "Ir", "Ir", "Si", "Si", "Si", "Si", "Ir", "Ir", "Ir", "Ir", "Ir", "Ir", "Ir", "Ir", "Si", "Si", "Si", "Si", "Ir", "Ir", "Ir", "Ir", "Ir", "Ir", "Ir", "Ir"], "cartesian_positions_angstrom": [[3.676, 1.991, -16.195], [3.679, 6.014, -16.197], [7.779, 4.003, -15.716], [7.84, 8.013, -15.69], [5.036, 4.003, -15.67], [4.99, 8.013, -15.645], [2.193, 8.014, -14.724], [6.856, 6.012, -14.725], [6.855, 1.993, -14.724], [2.219, 4.002, -14.653], [1.108, 1.946, -13.894], [1.109, 6.06, -13.895], [4.249, 2.034, -13.688], [4.248, 5.973, -13.688], [5.588, 8.012, -13.371], [5.663, 4.004, -13.39], [7.866, 8.012, -12.975], [7.91, 4.003, -12.964], [3.19, 4.003, -12.455], [7.991, 1.979, -11.397], [7.991, 6.027, -11.398], [4.019, 1.261, -11.317], [4.018, 6.746, -11.317], [1.965, 1.926, -9.966], [1.965, 6.084, -9.965], [6.009, 1.913, -9.936], [6.01, 6.098, -9.936], [5.96, 4.006, -8.611], [2.043, 4.005, -8.609], [1.979, 8.015, -8.45], [6.066, 8.016, -8.422], [-0.003, 4.007, -7.195], [4.002, 4.007, -7.116], [4.014, -0.002, -7.073], [0.017, -0.002, -7.002], [4.008, 6.003, -5.676], [4.008, 2.013, -5.675], [8.021, 5.972, -5.678], [8.02, 2.044, -5.677], [6.015, 2.005, -4.253], [6.015, 6.015, -4.253], [2.005, 2.005, -4.253], [2.005, 6.015, -4.253], [6.015, 4.01, -2.835], [6.015, 0.0, -2.835], [2.005, 4.01, -2.835], [2.005, 0.0, -2.835], [0.0, 0.0, -1.418], [0.0, 4.01, -1.418], [4.01, 0.0, -1.418], [4.01, 4.01, -1.418], [0.0, 2.005, 0.0], [0.0, 6.015, 0.0], [4.01, 2.005, 0.0], [4.01, 6.015, 0.0], [2.005, 6.015, 1.418], [2.005, 2.005, 1.418], [6.015, 6.015, 1.418], [6.015, 2.005, 1.418], [2.005, 0.0, 2.835], [2.005, 4.01, 2.835], [6.015, 0.0, 2.835], [6.015, 4.01, 2.835], [4.01, 4.01, 4.253], [4.01, 0.0, 4.253], [8.019, 4.01, 4.253], [8.019, 0.0, 4.253], [4.006, 6.015, 5.665], [4.01, 2.005, 5.676], [8.009, 6.015, 5.677], [8.015, 2.005, 5.684], [2.003, 6.015, 7.085], [2.007, 2.006, 7.103], [5.998, 6.016, 7.105], [6.009, 2.006, 7.117], [2.062, 4.021, 8.517], [2.062, 8.01, 8.517], [5.942, 4.02, 8.54], [5.943, 8.013, 8.54], [-0.021, 7.99, 9.829], [-0.022, 4.041, 9.829], [3.994, 8.011, 10.132], [3.994, 4.019, 10.133], [0.854, 2.006, 11.178], [0.551, 6.015, 11.338], [3.845, 2.006, 11.762], [3.861, 6.015, 11.775], [6.176, 2.006, 12.084], [6.127, 6.015, 12.12], [7.587, 8.001, 12.435], [7.584, 4.03, 12.435], [2.758, 4.008, 12.652], [2.76, 0.003, 12.651], [5.029, 0.025, 13.497], [5.026, 3.986, 13.501], [1.586, 6.017, 13.433], [1.617, 2.004, 13.507], [6.882, 2.007, 14.389], [6.824, 6.016, 14.406], [4.022, 2.005, 14.462], [4.114, 6.016, 14.488], [0.175, 8.019, 14.952], [0.171, 4.013, 14.955], [2.694, 4.038, 15.152], [2.698, 7.992, 15.152], [5.827, 3.999, 16.046], [5.83, 8.033, 16.042], [0.964, 6.015, 16.169], [0.993, 2.007, 16.186], [3.918, 6.012, 16.846], [3.897, 2.009, 16.827], [6.623, 6.016, 17.094], [6.654, 2.006, 17.089], [2.565, 4.011, 17.616], [2.566, 8.019, 17.608], [8.007, 4.012, 17.847], [8.005, -0.0, 17.845], [4.914, 4.005, 18.539], [4.91, 8.026, 18.528], [1.791, 6.022, 18.735], [1.79, 1.999, 18.744], [6.702, 6.01, 19.453], [6.702, 2.01, 19.454], [4.14, 6.017, 19.672], [4.138, 2.004, 19.677], [0.057, 4.011, 20.206], [0.026, 8.02, 20.207], [2.791, 4.012, 20.439], [2.807, 8.019, 20.461], [5.699, 4.011, 21.121], [5.687, 8.02, 21.099], [0.879, 6.029, 21.232], [0.876, 1.993, 21.234], [4.007, 5.986, 22.13], [4.006, 2.035, 22.13]]}}], "notes_on_the_results": {"notes": ["the search could add or remove atoms at the chemical potentials given, as if from a reservoir, and the interface energy includes what that gained; had the two crystals been their only source, with pure elements left over, the same cells would give 1.17 J/m², or less if those elements reacted in turn", "the calculated gap is 0.2 to 0.4 eV narrower than the measured one"]}, "run_times": ["structure search with the learned potential PET-MAD (135 atoms): 499 s on 16 vCPUs (Intel Xeon).", "r²SCAN relaxation in our DFT code (135 atoms): 226 s on 16 vCPUs (Intel Xeon).", "r²SCAN single point in our DFT code (135 atoms): 970 s on 16 vCPUs (AMD EPYC)."]}